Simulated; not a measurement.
{"what": "The passage of one In atom through graphene with a single C vacancy, at 4% biaxial tension.", "series": ["Metals through graphene with a single C vacancy, at 4% biaxial tension (the metal changes)", "In through graphene with a single C vacancy, under biaxial tension (the strain changes)"], "method": "Plane-wave PAW DFT in our DFT code, with a smooth cutoff about 390 eV, Gaussian smearing of 0.05 eV, a dipole correction and a search for lower electronic states at each minimum and top. Structures, and every value that names no other method, are from r²SCAN+rVV10 on a shifted 2×2 k-mesh, at its own lattice constant. The values of HSE06+rVV10, rev-vdW-DF2, RPBE are single points at those structures, and not their own minima or saddles. HSE06's rVV10 has our DFT code's own fitted damping. RPBE has no dispersion. Each value under energies includes the change that r²SCAN+rVV10 gave on a shifted 4×4 k-mesh. The periodic cell is neutral, with one guest, and the sheet free-standing, with no substrate, metal film or field. Energies are static, with no zero-point or thermal terms, and with collinear spin and no spin–orbit coupling.", "search": "The learned potential PET-MAD-S 1.6 proposed the structures: it dropped the atom on up to ten spots of each face (or of one, where they're alike) and put it at 16 random places in the sheet, all within 2.3 Å of the defect's middle, and relaxed 6 ways through, of which 1 had its minima relaxed in DFT. The minima and tops given here were then relaxed in r²SCAN+rVV10, with every atom free and the cell fixed, the tops by a climbing elastic band. The atom was also dropped into the widest channel in r²SCAN+rVV10 itself. The path is the lowest over all those hops, which may be joined through copies by symmetry. Hops that looked far lower than the highest weren't climbed. No path was tried on which the atom stays behind in place of one of the sheet's, so a lower route may exist. The landings and the path were chosen on the coarser k-mesh. In choosing the deepest minimum, one more within 0.15 eV of the lowest was also compared on the finer one.", "lab_check": "The barriers are unchecked, as we found no measured one for a metal's passage through a known opening. Against related measurements, mostly on supported sheets or bulk crystals, r²SCAN+rVV10 missed two of our marks. Taking a top under the free atom's energy plus 0.3 eV as passable, it gave 4 of 5 reported outcomes (3 of them inferred with DFT's help), but not the only one that was blocked, Au at bilayer silica. For K on graphene it gave a binding 46% (0.46 eV) stronger, and a height just over 7% lower, than those on graphite, against marks of 25% and 7%. It met our marks on 6 bond lengths in graphene's holes (1.2% off on average; 4 are EXAFS fits of N-doped carbon powders) and on adatoms' sites and magnetism (5 of 6 right, but not Co's site).", "known_errors": "The search can miss a lower path or minimum. A second one, with other random starts and twice the effort, moved 5 of 58 random cases' barriers by over 0.1 eV: one down by 0.4 eV (53%), and four up by 8 to 14%. Another learned potential led DFT to a barrier over 0.1 eV lower in 2 of 27 (by 4 to 5%), and to such a deeper minimum in 1 of 28 (by 7% of its binding). Cells about twice as large moved 10 barriers by 0.05 eV on average (1.5% of their mean, but 45% of the smallest), and their binding energies by up to 7%, though the cases that depend most on the k-mesh weren't among them. In 4 cases VASP, on the same structures, differed by up to 0.02 eV in the barrier (at most 8%) and up to 0.13 eV in the binding energy (29% of that one).", "definitions": "A minimum counts if the guest has pulled none of the sheet's atoms from its place and lies within 3.1 Å of the defect's axis, or else only where no other was found. A landing is the lowest such one that an atom dropped from that side relaxed into, which can lie within the sheet, or at which the proposed paths stopped at over 0.5 Å from the middle on that side, if the way from there has the same top. A barrier is the path's top over that landing, so it leaves out the energy to get away again afterwards. The binding energy is the free atom's and the empty sheet's, less that of the deepest minimum that counts, which needn't lie on the path. A height is over the sheet's middle plane, as that lies about the atom. The solid metal is tetragonal In.", "empty_sheet": {"cell": "C71", "unstrained_lattice_constant_A": 2.455, "faces_are_alike": true, "widest_straight_channel_radius_to_the_nuclei_A": 1.65, "buckling_A": 0.0, "cell_moment_muB": {"r²SCAN+rVV10": 2.0, "HSE06+rVV10": 2.0, "rev-vdW-DF2": 2.0, "RPBE": 2.0}, "work_function_of_the_upper_face_eV": 4.64, "about": "This is the lowest form that was found from starts near the plain cut. One whose atoms have hopped to other sites could be lower.", "largest_move_as_the_opening_relaxed_A": 0.21}, "free_atom_moment_muB": {"r²SCAN+rVV10": 1.0, "HSE06+rVV10": 1.0, "rev-vdW-DF2": 1.0, "RPBE": 1.0}, "outcome": "In r²SCAN+rVV10 the cell's moment is 3 μB at the upper landing and 1 at the top, so the barrier assumes that the spin changes freely on the way. In r²SCAN+rVV10 the opening holds the atom 1.8 eV more tightly than the perfect sheet does, so getting away costs more than passing.", "energies": {"barrier_from_above_eV": {"r²SCAN+rVV10": 1.38, "HSE06+rVV10": 0.77, "rev-vdW-DF2": 1.57, "RPBE": 1.98}, "binding_energy_eV": {"r²SCAN+rVV10": 3.06, "HSE06+rVV10": 3.17, "rev-vdW-DF2": 3.03, "RPBE": 2.38}, "top_over_the_free_atom_eV": {"r²SCAN+rVV10": -1.68, "HSE06+rVV10": -2.4, "rev-vdW-DF2": -1.46, "RPBE": -0.39}, "deepest_minimum_over_the_solid_metal_eV": {"r²SCAN+rVV10": -0.42}, "top_over_the_solid_metal_eV": {"r²SCAN+rVV10": 0.96}, "deepest_minimum_over_an_adatom_on_the_perfect_sheet_eV": {"r²SCAN+rVV10": -1.76, "HSE06+rVV10": -1.87, "rev-vdW-DF2": -1.75, "RPBE": -1.65}, "top_over_an_adatom_on_the_perfect_sheet_eV": {"r²SCAN+rVV10": -0.38, "HSE06+rVV10": -1.1, "rev-vdW-DF2": -0.18, "RPBE": 0.33}}, "agreement": {"barrier_from_above": "The 4 functionals span 1.21 eV (88% of r²SCAN+rVV10's value), and agree on the sign.", "binding_energy": "The 4 functionals span 0.79 eV (26% of r²SCAN+rVV10's value), and agree on the sign.", "top_over_the_free_atom": "The 4 functionals span 2.01 eV (120% of r²SCAN+rVV10's value), and agree on the sign."}, "rates": {"about": "log₁₀ of the passages a second of an atom at the upper landing, by Arrhenius's law with an assumed, and not calculated, attempt frequency of 10¹³ per second. It leaves out getting away on the far side, and the atom's leaving by easier ways.", "at_100_C": {"r²SCAN+rVV10": -5.6, "HSE06+rVV10": 2.6, "rev-vdW-DF2": -8.2, "RPBE": -13.7, "spread_in_decades": 16.3}, "at_400_C": {"r²SCAN+rVV10": 2.7, "HSE06+rVV10": 7.2, "rev-vdW-DF2": 1.2, "RPBE": -1.8, "spread_in_decades": 9.1}}, "landing_from_above": {"height_A": 1.85, "nearest_neighbours_A": {"C": [2.45, 2.45, 2.45]}, "guest_hirshfeld_moment_muB": 0.27, "guest_bader_charge_e": 0.64, "largest_move_of_a_sheet_atom_A": 0.09, "cell_moment_muB": {"r²SCAN+rVV10": 3.0, "HSE06+rVV10": 3.0, "rev-vdW-DF2": 3.0, "RPBE": 3.0}, "work_function_of_the_upper_face_eV": 4.6}, "top_of_the_path": {"height_A": 0.01, "nearest_neighbours_A": {"C": [1.91, 1.91, 1.91]}, "guest_hirshfeld_moment_muB": 0.07, "guest_bader_charge_e": 1.24, "largest_move_of_a_sheet_atom_A": 0.41, "cell_moment_muB": {"r²SCAN+rVV10": 1.0, "HSE06+rVV10": 1.0, "rev-vdW-DF2": 0.67, "RPBE": 0.93}, "work_function_of_the_upper_face_eV": 4.65, "energy_of_bending_the_sheet_alone_eV": 1.77}, "path": {"about": "From above to below, in r²SCAN+rVV10, without the finer mesh. Energies count from the landing from above, and the images' include the smearing's entropy.", "steps": [{"minimum_eV": 0.0, "height_A": 1.85, "nearest_neighbours_A": {"C": [2.45, 2.45, 2.45]}}, {"hop": "climbed", "top_eV": 0.17, "images_height_A": [1.85, 1.8, 1.63, 1.5, 1.47], "images_eV": [0.0, 0.02, 0.17, 0.04, 0.03], "images_cell_moment_muB": [3.0, 3.0, 1.0, 1.0, 1.0]}, {"minimum_eV": 0.03, "height_A": 1.47, "nearest_neighbours_A": {"C": [2.14, 2.14, 2.22]}}, {"hop": "climbed", "top_eV": 1.38, "images_height_A": [1.47, 1.0, 0.01, -0.63, -1.22, -1.47], "images_eV": [0.03, 0.45, 1.38, 0.9, 0.23, 0.03], "images_cell_moment_muB": [1.0, 1.0, 1.0, 1.0, 1.0, 1.0]}, {"minimum_eV": 0.03, "height_A": -1.47, "nearest_neighbours_A": {"C": [2.14, 2.14, 2.22]}}, {"hop": "a copy of another by symmetry", "top_eV": 0.17, "images_height_A": [-1.47, -1.5, -1.63, -1.8, -1.85], "images_eV": [0.03, 0.04, 0.17, 0.02, 0.0], "images_cell_moment_muB": [1.0, 1.0, 1.0, 3.0, 3.0]}, {"minimum_eV": 0.0, "height_A": -1.85, "nearest_neighbours_A": {"C": [2.45, 2.45, 2.45]}}], "crosses_this_far_from_the_axis_A": 0.0}, "structures": {"about": "Cartesian positions in Å, from r²SCAN+rVV10, of the guest and of 24 of the sheet's atoms about its way.", "cell": [[15.318, 0.0, 0.0], [-7.659, 13.265, 0.0], [0.0, 0.0, 14.0]], "empty": ["C 1.42 -0.82 0.00", "C -1.27 2.25 0.00", "C 0.03 1.68 0.00", "C -1.28 3.72 0.00", "C 1.29 -2.23 0.00", "C 2.57 -2.97 0.00", "C 2.57 0.00 0.00", "C 3.85 -0.74 0.00", "C 1.30 2.27 0.00", "C 2.57 1.50 0.00", "C 0.00 4.45 0.00", "C 1.30 3.74 0.00", "C 3.84 -2.22 0.00", "C 3.83 2.22 0.00", "C -3.86 -0.76 0.00", "C -3.85 -2.23 0.00", "C -2.59 -2.99 0.00", "C -2.58 -0.03 0.00", "C -1.44 -0.87 0.00", "C -3.82 2.20 0.00", "C -2.55 1.47 0.00", "C 0.00 -4.43 0.00", "C -1.32 -2.26 0.00", "C -0.01 -2.98 0.00"], "landing_from_above": ["In 0.00 0.00 1.88", "C 1.43 -0.82 0.07", "C -1.29 2.26 0.01", "C 0.00 1.65 0.07", "C -1.29 3.73 0.00", "C 1.31 -2.24 0.01", "C 2.58 -2.98 -0.01", "C 2.60 -0.02 0.02", "C 3.87 -0.75 0.00", "C 1.29 2.26 0.02", "C 2.57 1.48 0.02", "C 0.00 4.45 0.00", "C 1.29 3.73 0.00", "C 3.85 -2.22 -0.01", "C 3.83 2.21 0.00", "C -3.87 -0.75 -0.01", "C -3.85 -2.22 -0.01", "C -2.58 -2.98 -0.01", "C -2.60 -0.02 0.01", "C -1.43 -0.82 0.07", "C -3.83 2.21 0.00", "C -2.57 1.48 0.01", "C 0.00 -4.42 0.00", "C -1.31 -2.24 0.01", "C 0.00 -2.97 0.01"], "top_of_the_path": ["In 0.01 -0.01 0.01", "C 1.64 -0.95 0.33", "C -1.31 2.39 -0.11", "C 0.01 1.90 -0.12", "C -1.32 3.81 -0.04", "C 1.41 -2.33 0.13", "C 2.64 -3.05 0.04", "C 2.71 -0.06 0.15", "C 3.96 -0.76 0.05", "C 1.31 2.39 0.00", "C 2.60 1.50 0.08", "C 0.00 4.51 -0.01", "C 1.32 3.82 0.01", "C 3.90 -2.25 0.03", "C 3.85 2.22 0.04", "C -3.96 -0.77 -0.05", "C -3.90 -2.25 -0.02", "C -2.64 -3.05 -0.01", "C -2.72 -0.06 -0.14", "C -1.64 -0.96 -0.22", "C -3.84 2.22 -0.06", "C -2.59 1.50 -0.12", "C 0.00 -4.44 0.02", "C -1.41 -2.33 -0.06", "C 0.00 -3.00 0.04"]}, "run_times": ["relaxation with r²SCAN+rVV10 in our DFT code (2 atoms): 4 s on 8 vCPUs (AMD EPYC).", "starting structures, relaxed by the learned potential PET-MAD-S 1.6 (71 atoms): 55 s on 4 vCPUs (AMD EPYC).", "r²SCAN+rVV10 relaxations in our DFT code, with searches for lower electronic states, 17 runs (71 to 72 atoms): 135 to 329 s each on 16 vCPUs (AMD EPYC, AMD EPYC 9755, Intel Xeon).", "a search for resting places and paths, by the learned potential PET-MAD-S 1.6 (72 atoms): 236 s on 8 vCPUs (AMD EPYC).", "r²SCAN+rVV10 climbing elastic band in our DFT code, with a search for lower electronic states at its top, 2 runs (72 atoms): 980 to 2,033 s each on 16 vCPUs (AMD EPYC 9755, Intel Xeon).", "single points in our DFT code, with searches for lower electronic states, by r²SCAN+rVV10, rev-vdW-DF2, RPBE, 5 runs (1 to 72 atoms): 323 to 732 s each on 16 vCPUs (AMD EPYC, AMD EPYC 9755, Intel Xeon 6975P-C).", "HSE06+rVV10 single point in our DFT code, started from r²SCAN+rVV10's, with searches for lower electronic states, 2 runs (72 atoms): 36 to 48 s each on one H100.", "single points in our DFT code, with searches for lower electronic states, by r²SCAN+rVV10 (71 atoms): 392 s on 16 vCPUs (AMD EPYC 9755).", "HSE06+rVV10 single point in our DFT code, started from r²SCAN+rVV10's, with searches for lower electronic states, 2 runs (1 to 71 atoms): 27 to 32 s each on one H200.", "r²SCAN+rVV10 relaxation of the solid metal in our DFT code (1 atoms): 24 s on 8 vCPUs (AMD EPYC)."]}